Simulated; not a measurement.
{"formula": "BaCa(CO3)2", "space_group": "P2_1/m", "property": "lattice thermal conductivity", "of": {"temperature_K": 300}, "method": {"name": "the phonons' Boltzmann equation with three-phonon, four-phonon and isotope scattering, and wave-like tunnelling between branches, on forces from r²SCAN", "program": "The DFT code, and phono3py 4.13, with our own scripts for the force constants, the four-phonon rates and the isotopes' scattering", "known_error": "In our test of r²SCAN near 300 K on 44 crystals that are bonded in three dimensions, it lay typically 13% above single crystals' measured values and 50% above polycrystals', and one in ten was off by a factor of 2. Our first tests had four-phonon rates from the quartic constants alone. With this record's method, on r²SCAN's or r²SCAN+rVV10's forces from the DFT code, 68 crystals' conductivities near 300 K lay a median of 12% above their measured values, and missed them by a factor of 1.3 on average. Most of those have no molecular ion."}, "notes": ["The conductivity is a mean over directions, for the perfect lattice as it is at 0 K, whether or not that survives to this temperature.", "The force constants were fitted to the forces in 70 randomly displaced supercells, with Born charges found by perturbation theory with r²SCAN.", "The strongest bonds set the cubic forces' share, which says little of a loosely held atom.", "The carriers' medians are weighted by the heat that each mode carries, and that of the free path needn't be the product of the other two. These medians follow whichever modes still carry the heat, so more scattering can raise them.", "Branches are counted from the lowest at each wavevector.", "The phonons' mesh has 315 wavevectors, and a listed mode's share of the heat is that of all its equivalent wavevectors together. The modes nearest Γ also stand for the longer waves that the mesh misses, so their shares, and those of the lowest frequencies, depend on the mesh.", "Tunnelling between branches is in the conductivity, and is left out of the shares of the heat and of the medians.", "The grains' walls are taken to scatter every phonon. The values by axis within one grain have the bulk crystal's tunnelling.", "An element's sites are numbered in the order in which the structure lists them.", "Wavevectors q are in the reciprocal axes of the conventional cell.", "The remaining notes are on the crystal's structure and ground state.", "The gap in r²SCAN is typically 20 to 30% too narrow, by our tests."], "values": {"conductivity_W_per_m_K": 1.5, "conductivity_by_axis_W_per_m_K": {"a": 1.5, "b": 1.9, "c": 1.2}, "principal_conductivities_W_per_m_K": [1.1, 1.5, 1.9], "isotopically_pure_conductivity_W_per_m_K": 1.5, "conductivity_in_100_nm_grains_W_per_m_K": 1.3, "conductivity_by_axis_within_one_100_nm_grain_W_per_m_K": {"a": 1.3, "b": 1.7, "c": 1.0}, "frequency_below_which_heat_is_carried_in_100_nm_grains_cm-1": {"50%": 56, "90%": 215}, "percent_of_heat_by_the_lowest_three_branches_in_100_nm_grains": 61, "lattice_thermal_diffusivity_mm2_per_s": 0.74, "isochoric_heat_capacity_MJ_per_m3_K": 2.02, "heat_carriers": {"median_free_path_nm": 8.9, "median_speed_km_per_s": 2.2, "median_lifetime_ps": 4.0, "percent_of_heat_capacity_that_carries_half_the_heat": 0.99}, "frequency_below_which_heat_is_carried_cm-1": {"50%": 51, "90%": 199}, "percent_of_heat_by_frequency_cm-1": {"0 to 50": 49, "50 to 100": 26, "100 to 150": 9, "150 to 200": 6, "200 to 250": 4, "250 to 300": 2, "over 300": 4}, "percent_of_heat_by_branch": {"1": 23, "2": 24, "3": 19, "4": 3, "5": 2, "6": 2, "7 to 60": 26}, "modes_that_carry_the_most_heat": [{"branch": 3, "at": "q = (0, 1/9, 0)", "equivalent_wavevectors": 2, "frequency_cm-1": 42, "speed_km_per_s": 5.6, "lifetime_ps": 7.8, "percent_of_heat": 3.5}, {"branch": 1, "at": "q = (0, 0, 1/5)", "equivalent_wavevectors": 2, "frequency_cm-1": 21, "speed_km_per_s": 2.7, "lifetime_ps": 25, "percent_of_heat": 3.0}, {"branch": 1, "at": "q = (0, 1/9, 1/5)", "equivalent_wavevectors": 4, "frequency_cm-1": 26, "speed_km_per_s": 2.4, "lifetime_ps": 18, "percent_of_heat": 2.9}, {"branch": 2, "at": "q = (1/7, 0, 0)", "equivalent_wavevectors": 2, "frequency_cm-1": 18, "speed_km_per_s": 2.3, "lifetime_ps": 33, "percent_of_heat": 2.7}, {"branch": 3, "at": "q = (0, 0, 1/5)", "equivalent_wavevectors": 2, "frequency_cm-1": 37, "speed_km_per_s": 4.2, "lifetime_ps": 8.7, "percent_of_heat": 2.6}, {"branch": 3, "at": "q = (1/7, 0, 0)", "equivalent_wavevectors": 2, "frequency_cm-1": 40, "speed_km_per_s": 4.5, "lifetime_ps": 8.2, "percent_of_heat": 2.5}, {"branch": 2, "at": "q = (0, 1/9, 0)", "equivalent_wavevectors": 2, "frequency_cm-1": 25, "speed_km_per_s": 3.4, "lifetime_ps": 15, "percent_of_heat": 2.4}, {"branch": 2, "at": "q = (0, 1/9, 1/5)", "equivalent_wavevectors": 4, "frequency_cm-1": 29, "speed_km_per_s": 2.6, "lifetime_ps": 13, "percent_of_heat": 2.4}], "heat_capacity_weighted_anharmonic_linewidth_percent_of_frequency": 3.9, "cubic_forces_at_classical_thermal_displacements_percent_of_harmonic": 14, "four_phonon_percent_of_heat_carrying_phonons_scattering": 12, "tunnelling_percent_of_conductivity": 22}, "structure": {"cell": {"a": 6.541, "b": 5.249, "c": 8.093, "beta": 106.22}, "sites": [["Ba", "2e", 0.2102, 0.25, 0.3518], ["Ca", "2e", 0.3038, 0.25, 0.8767], ["C", "2e", 0.7478, 0.25, 0.399], ["C", "2e", 0.7531, 0.25, 0.8854], ["O", "2e", 0.6402, 0.25, 0.5086], ["O", "2e", 0.9374, 0.25, 0.8638], ["O", "4f", 0.1923, 0.5382, 0.6538], ["O", "4f", 0.3475, 0.5394, 0.1063]], "relaxed_in": "r²SCAN", "starting_structure": "a calculated one from the Materials Project"}, "ground_state": {"method": "r²SCAN", "program": "dft", "energy_above_hull_meV_per_atom": 0, "magnetic_order": "none"}, "notes_on_the_results": {"notes": ["The isotopes' scattering is by Tamura's formula, with each atom's density of modes from our own sum over 16,666 wavevectors, in place of phono3py's widths.", "The four-phonon rates are our own sum of the golden rule. Beside the quartic constants, their amplitude has the cubic ones in second order, which cancel much of the quartic term where stiff bonds swing.", "Resonances, which the three-phonon rates already count, are subtracted from the four-phonon ones, and a rate that then falls below zero is set to zero.", "The direction of the lowest principal value lies 6° from the normal to a and b.", "The conductivity would be 12% higher without four-phonon scattering, and unchanged in the relaxation-time approximation.", "Our own correction for the longest sound waves, which phono3py's mesh samples poorly, gives 12% of the conductivity.", "Tunnelling isn't calculated again for the mean values without four-phonon scattering, with one isotope of each element and in grains, but is held at 0.33 W/(m K).", "By the fitted force constants, the lowest optical mode at Γ is 72 cm⁻¹, with 68% of its kinetic energy on Ba and 18% on O; and the lowest mode of the waves that double the cell, at q = (0, 0, 1/2), is 47 cm⁻¹, moving the atoms mostly along b, with 72% of its kinetic energy on Ba and 23% on O (18% on O3).", "A separate calculation of its harmonic spectrum, by frozen waves, found no imaginary mode at its own wavevectors.", "The remaining notes are on the crystal's structure and ground state.", "The crystal's relaxation began in space group P2_1 with 20 atoms in the primitive cell, and ended within 0.03 Å of the higher symmetry of space group P2_1/m."]}, "run_times": {"this_property": ["Drawing of randomly displaced supercells: 3 s on 4 vCPUs (Intel Xeon).", "r²SCAN single point, 68 runs: from 8 s (100 atoms, 2 k-points) to 36 s (100 atoms, 2×2×2 k-mesh) on 16 vCPUs (AMD EPYC), summing to 15 min.", "r²SCAN single point, 6 runs (60 atoms, 4 k-points): 16 to 38 s each on 4 vCPUs (AMD EPYC), summing to 2.9 min.", "r²SCAN DFPT permittivity and Born charges with their ground state (20 atoms, 36 k-points, further k-points of its own for the field's response): 16 s on 16 vCPUs (AMD EPYC).", "phono3py and our own script, phonon Boltzmann transport with three-phonon scattering and randomly sampled four-phonon processes, after a fit of force constants to given forces (20 atoms, 315 three-phonon q-points): 15 min on 16 vCPUs (AMD EPYC).", "Together these used 8.2 vCPU-hours."]}}